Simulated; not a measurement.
{"fragment": "chd", "formula": "C6H8", "abbreviations": {"chd": "1,3-cyclohexadiene, C6H8"}, "face": "tetragonal WSi₂(112)", "about": "Part of a network of reactions for the thermal atomic layer deposition of WSi2 on itself. The slab was cut from the crystal at rev-vdW-DF2's lattice (a = 3.226, c = 7.858 Å), and is 8.4 Å thick, with its lowest 57% of atoms held and Si outermost. In rev-vdW-DF2 it had the lowest surface energy of 19 endings of 9 low-index faces that aren't polar, each in its smallest cell, at chemical potentials midway between those of the film's equilibria with its two neighbouring solids. In rev-vdW-DF2's tests of this slab with Cl, CO and an adatom, a finer k-mesh than the energies' moved an energy of adsorption by up to 0.005 eV (0.3%), a wider cell (where the site was the same) by 0.04 eV (2.4%), and more held layers by 0.09 eV (5.5%), where the percentages are of those energies' mean size. Its outer atoms shift off their symmetric places, in patterns that lie within 0.02 eV a cell of one another. The film is taken to be this form of the crystal, though it may grow in another, or be amorphous.", "method": "Plane-wave PAW DFT. rev-vdW-DF2 made the structures and vibrations, from starts that learned potentials proposed, and r²SCAN+rVV10, optB88-vdW and RPBE are single points on those structures. optB88-vdW is close kin to rev-vdW-DF2, so their agreement shows little, and RPBE has no dispersion, so it binds large fragments too weakly. A star marks what is adsorbed. Each fragment is alone in its cell on a clean face, where a film that grows is crowded and rough. Energies are electronic, with no zero-point energy unless they say so. The slab is W24Si60, with its lowest 48 atoms held, in a cell of 1.24 nm² by 25 Å, with a dipole correction. Its k-mesh is 2×2 shifted for structures and 3×3 for energies, which are extrapolated from a Gaussian smearing of 0.2 eV. Each energy had a search for lower electronic states. rev-vdW-DF2's also tested for a magnet, and the other methods have spin only where it found one. Free molecules and solids were relaxed in rev-vdW-DF2 too, in cells and meshes of their own, and each method has one cutoff for them and the slab. Atoms count as bonded within 1.22 times the sum of their covalent radii plus 0.1 Å, and hollows of different stacking aren't told apart. Wavenumbers are with the slab held still, so by the reduced mass the stretch of a bond to one of its atoms is too low, by up to about half where that atom is much the lighter.", "search": "The learned potential PET-MAD relaxed 112 starts, which were made by docking it at random sites. It then tried 96 changes to the lowest. Another learned potential relaxed 144 more starts. DFT relaxed 4 of the proposed structures.", "known_errors": ["Against 9 binding energies of H, O and small molecules on Ru, Rh and Ir, derived from measurements, the mean absolute error was 0.33 eV (29% of the mean size) in rev-vdW-DF2, 0.49 (43%) in r²SCAN+rVV10, 0.33 (29%) in optB88-vdW and 0.29 (25%) in RPBE. In rev-vdW-DF2, all of them were too strong. RPBE's error is mostly that of NH₃ and two alkanes, which it binds too weakly or not at all. In rev-vdW-DF2, 7 differences between them of over 0.2 eV (0.61 on average) were 25% off, and 100% had the right sign. So rev-vdW-DF2 missed our pass mark (0.2 eV and 25%, with differences under 50% off and 85% right in sign). Trends between faces are barely tested. No measured case had a halogen, a precursor or a large ligand, or was on Mo or a compound.", "A random 75 early fragments were searched again, about three times as hard and from another seed. In rev-vdW-DF2 that found a state over 0.1 eV lower (3% of a mean formation energy) in 6 of them, by at most 0.8 eV. The larger ones among them had had about 50 to 65 starts on PET-MAD, where later ones have 112."], "first_starts_that_became_something_else_on_PET-MAD": {"cyclo[CCHCH2CH2CHCH]* + H*": 3, "[CH]1[CH2][CH2][CH]2[CH][CH]12*": 2}, "adsorption_energy_eV": {"reaction": "chd(g) → chd*", "rev-vdW-DF2": -2.13, "r²SCAN+rVV10": -2.31, "optB88-vdW": -2.14, "RPBE": -0.99, "range": "1.32 eV, 70% of their mean size (0.18 eV without RPBE)", "signs": "agree"}, "formation_energy_eV": {"reaction": "6 CH4(g) → chd* + 8 H2(g)", "rev-vdW-DF2": 4.42, "r²SCAN+rVV10": 5.08, "optB88-vdW": 4.37, "RPBE": 6.27, "range": "1.90 eV, 38% of their mean size (0.71 eV without RPBE)", "signs": "agree"}, "desorption": {"about": "Whole, by detailed balance with an ideal gas, assuming that every collision sticks with no barrier, on 15 sites a nm². It may react sooner. The adsorbate's atoms vibrate harmonically on a rigid slab, with imaginary modes and those under 50 cm⁻¹ raised to that, which understates the entropy of what is loosely bound.", "°C": [200, 300, 400], "rev-vdW-DF2_zero_point_change_on_adsorbing_eV": 0.05, "free_energy_of_adsorption_at_10_Pa_eV": {"rev-vdW-DF2": [-0.7, -0.41, -0.12], "r²SCAN+rVV10": [-0.88, -0.59, -0.31], "optB88-vdW": [-0.7, -0.41, -0.13], "RPBE": [0.45, 0.73, 1.02]}, "log10_rate_constant_per_s": {"rev-vdW-DF2": [-3.5, 0.3, 3.0], "r²SCAN+rVV10": [-5.4, -1.3, 1.6], "optB88-vdW": [-3.5, 0.3, 2.9], "RPBE": [8.7, 10.4, 11.5], "range": [14.1, 11.7, 9.9], "range_without_RPBE": [1.9, 1.6, 1.4]}}, "in_rev-vdW-DF2": {"bonded": "C to 1 Si (×2)", "bonds_to_the_slab_Å": {"C5–Si(s)": [1.98], "C13–Si(s)": [2.01]}, "own_bonds_Å": {"C1–C3": 1.36, "C3–C5": 1.49, "C5–C7": 1.54, "C7–C10": 1.54, "C1–C13": 1.48, "C10–C13": 1.55}, "bader_charge_e": -1.07, "bader_charges_e": {"C1": -0.06, "C3": -0.07, "C5": -0.54, "C7": 0.05, "C10": 0.03, "C13": -0.52}, "work_function_eV": {"clean": 4.63, "with_it": 4.17}, "largest_move_of_a_slab_atom_Å": 0.49, "wavenumbers_cm-1": "93 107 139 197 232 242 352 424 510 533 581 719 758 797 860 895 923 942 988 1006 1057 1068 1080 1135 1199 1205 1268 1279 1303 1317 1373 1419 1433 1561 2875 2915 2932 2941 2954 2964 3057 3075", "poses_and_their_eV_above_it_on_the_structures_mesh": [["C to 1 Si (×2)", 0.0], ["C to 1 Si (×2)", 0.12], ["C to 1 Si (×2)", 0.23], ["C to 1 Si (×3); C to 1 W", 0.67]], "structure_Å": "C1 0.00 0.00 2.26; H2 -0.21 -1.07 2.37; C3 -1.04 0.87 2.23; H4 -2.06 0.49 2.31; C5 -0.84 2.34 2.08; H6 -1.68 2.90 2.53; C7 0.49 2.74 2.76; H8 0.34 2.62 3.84; H9 0.71 3.81 2.58; C10 1.69 1.90 2.30; H11 2.50 2.00 3.05; H12 2.10 2.36 1.39; C13 1.41 0.40 2.05; H14 2.09 -0.25 2.64; Si(s) -0.95 2.79 0.15; Si(s) 1.85 -0.01 0.14"}, "run_times": ["a search for a fragment's poses with the learned potential PET-MAD (98 atoms): 721 s on 16 vCPUs (AMD EPYC).", "relaxations with a learned potential, and not DFT (98 atoms): 28 s on one shared H100.", "rev-vdW-DF2 relaxation of a slab, 5 runs (84 to 98 atoms): 26 to 267 s each on 16 vCPUs (AMD EPYC, Intel Xeon).", "rev-vdW-DF2 single point on a slab, with a search for lower electronic states, 3 runs (84 to 98 atoms): 16 to 199 s each on 16 vCPUs (AMD EPYC).", "r²SCAN+rVV10 single point on a slab, with a search for lower electronic states, 2 runs (84 to 98 atoms): 82 to 332 s each on 16 vCPUs (AMD EPYC, Intel Xeon).", "optB88-vdW single point on a slab, with a search for lower electronic states, 2 runs (84 to 98 atoms): 29 to 85 s each on 16 vCPUs (AMD EPYC, Intel Xeon).", "RPBE single point on a slab, with a search for lower electronic states, 2 runs (84 to 98 atoms): 19 to 81 s each on 16 vCPUs (AMD EPYC, Intel Xeon).", "rev-vdW-DF2 force constants of an adsorbate by finite differences in the DFT code, 3 runs (98 atoms): 287 to 1,252 s each on 16 vCPUs (AMD EPYC, Intel Xeon)."]}